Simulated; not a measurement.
{"formula": "Mg14ZnSn", "space_group": "P-6m2", "property": "orbital make-up of the electronic states", "method": {"name": "r²SCAN, with Löwdin's projections of the states", "program": "our DFT code", "known_error": "In our tests on 61 crystals, our DFT code and VASP agreed within 0.05 eV on a centre and 1 point on a share nine times in ten, but another choice of orbitals often changes a share by 10 to 60% of itself, and typically moves a centre by 0.1 eV, or by 0.3 for an early metal's d and 0.7 for a metal's p."}, "notes": ["Our DFT code projects the states on free atoms' orbitals, made orthogonal by Löwdin's method, and our own script averages over energy, so counts and shares are approximate.", "A shell's centre is the mean energy of the middle 80% of its filled states, over all its element's atoms, and its marks are the means around their 10% and 90% points. Its count includes its share of the bonds, so a formally empty shell has one too.", "In our tests against measurement (in arXiv:1505.05245 and arXiv:2007.11150), r²SCAN put the d states of Zn and Cd 1.6 to 3.2 eV too high.", "Energies are from the Fermi level, and states are counted down to −17 eV. A shell may have gaps between its marks, so its centre is a mean and needn't be a level. Weight in a distant band can pull a mark far out, and the centre too.", "Densities of states are of both spins, and are converged to about 5%, except beside narrow peaks and in dips. Those at the Fermi level are averaged over about 0.1 eV, so beside a steep edge they take in its tail.", "These states are calculated without spin–orbit coupling, which would split Sn 5p."], "caution": "Some of these results are doubtful; see the notes after them.", "values": {"filled_shells": {"Zn 3d": {"electrons_per_atom": 10.0, "centre_eV": -7.36, "lower_mark_eV": -7.4, "upper_mark_eV": -7.3}, "Sn 5s": {"electrons_per_atom": 1.9, "centre_eV": -7.53, "lower_mark_eV": -8.8, "upper_mark_eV": -2.8}, "Sn 5p": {"electrons_per_atom": 4.1, "centre_eV": -3.01, "lower_mark_eV": -5.3, "upper_mark_eV": -0.8}}, "states_at_the_fermi_level_per_eV_per_atom": 0.38, "mean_states_per_eV_per_atom_in_ranges_from_the_fermi_level": {"−1.5 to 0 eV": 0.36, "−0.3 to 0 eV": 0.36, "0 to 0.3 eV": 0.39, "0 to 1.5 eV": 0.41}, "shares_at_the_fermi_level_percent": {"Sn 5p": 9, "Sn 5s": 1, "the rest": 90}, "states_at_the_fermi_level_per_eV_per_atom_of_its_element": {"Zn 3d": 0.005, "Sn 5s": 0.046, "Sn 5p": 0.54}}, "structure": {"cell": {"a": 6.286, "c": 10.236}, "sites": [["Mg", "2g", 0, 0, 0.2502], ["Mg", "3j", 0.8345, 0.1655, 0], ["Mg", "3k", 0.8334, 0.1666, 0.5], ["Mg", "6n", 0.4989, 0.5011, 0.2439], ["Zn", "1c", "1/3", "2/3", 0], ["Sn", "1d", "1/3", "2/3", 0.5]], "relaxed_in": "r²SCAN", "starting_structure": "a calculated one from the Materials Project"}, "ground_state": {"method": "r²SCAN", "program": "our DFT code", "energy_above_hull_meV_per_atom": 47, "magnetic_order": "none"}, "notes_on_the_results": {"notes": ["Within 1.5 eV of the Fermi level the density of states, per eV and atom and averaged over about 0.1 eV, is highest (0.44) at +1.05 eV. Within 1.5 eV of the Fermi level it is lowest (0.31) at −0.70 eV.", "The rest of the states lies in shells that aren't named, such as most elements' outer s, or in no orbital, as between the atoms. At the Fermi level it is so large that the named shells are a poor description. Most metals' empty p shells aren't projected on, so their neighbours' counts and shares take in part of that weight.", "The remaining notes are on the crystal's structure and ground state.", "Learned potentials relaxed some other structures of this formula and put them higher, and DFT didn't calculate them, so one may still be lower."]}, "run_times": {"this_property": ["Our DFT code, r²SCAN single point with density of states (16 atoms, 196 k-points, 1,008-point k-mesh for the density of states): 31 s on 16 vCPUs (AMD EPYC)."]}}